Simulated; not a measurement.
{"formula": "Mn2PtZn", "space_group": "F-43m", "property": "magnetic ground state among collinear orders", "method": {"name": "r²SCAN", "program": "dft", "known_error": "On metals of V to Ni other than oxides and halides in our tests, it told rightly whether a magnet has a net moment or is an antiferromagnet in 82 of 96, made strong magnets' net moments 14% too large on average, and gave moments to 13 of 22 that have no magnetic order. Its competing phases and elements may have used any of our builds. Put on one zero, their energies agreed within 0.13 meV per atom in nine of ten, but about one magnetic run in fifty ended in another state."}, "notes": ["The moments are spins alone, and a site's is that within a sphere whose radius is about 0.4 of its atom's shortest bond.", "A label such as Mn1 counts that element's sites, in the structure's order.", "The values with spin–orbit coupling rest on a further run, with no atom moved and the spins started along c. All the others leave it out.", "The polarisation is averaged over about 0.1 eV.", "Moments that are too large can reverse the polarisation's sign, as they do in iron.", "In our tests r²SCAN made most magnetic metals' net moments too large, a few by over half. A weak moment can be several times too large, and even a large one may not be real.", "r²SCAN's large moments on Mn made several metals' volumes over 5% too large in our tests."], "caution": "Some of these results are doubtful; see the notes after them.", "values": {"magnetic_order": "ferrimagnetic", "kind_of_order_is_decided_in_this_method": true, "net_moment_μB_per_formula_unit": 0.24, "magnetisation_T": 0.049, "site_moments_μB": {"Mn1": -3.87, "Mn2": 3.93, "Pt": 0.1}, "spin_polarisation_at_fermi_level_percent": 15, "with_spin_orbit": {"sizes_of_spin_moments_μB": {"Mn": 3.89}, "net_spin_moment_μB_per_formula_unit": 0.24}, "without_it_on_the_same_k_points": {"sizes_of_spin_moments_μB": {"Mn": 3.9}, "net_spin_moment_μB_per_formula_unit": 0.25}, "list_of_orders": [{"order": "the ground state's order (spins opposed in all of the Mn1–Mn2 pairs at 2.66 Å, none of the Mn1–Mn1 pairs at 4.34 Å and none of the Mn2–Mn2 pairs at 4.34 Å)", "energy_meV_per_magnetic_atom": -30}, {"order": "parallel spins", "energy_meV_per_magnetic_atom": 0}, {"order": "spins opposed in 3/4 of the Mn1–Mn2 pairs at 2.66 Å, half of the Mn1–Mn1 pairs at 4.34 Å and half of the Mn2–Mn2 pairs at 4.34 Å", "energy_meV_per_magnetic_atom": 3.4}]}, "structure": {"cell": {"a": 6.132}, "sites": [["Mn", "4a", 0, 0, 0], ["Mn", "4c", 0.25, 0.25, 0.25], ["Pt", "4b", 0.5, 0.5, 0.5], ["Zn", "4d", 0.75, 0.75, 0.75]], "relaxed_in": "r²SCAN", "starting_structure": "a calculated one from the Alexandria database"}, "ground_state": {"method": "r²SCAN", "program": "dft", "energy_above_hull_meV_per_atom": 44}, "notes_on_the_results": {"notes": ["By their coarse meshes of k-points, the list's energies can be several meV off.", "Spins are opposed in all of the Mn1–Mn2 pairs at 2.66 Å.", "This is the lowest state found from eight collinear starts. The list's distances and energies, per Mn, are from rougher runs with fewer k-points, on the structure relaxed from parallel spins. With the two compared states relaxed and with the full k-points, this state lies 33 meV per Mn below parallel spins. The list leaves out further states, from +22 up."]}}